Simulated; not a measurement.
{"formula": "MnCr2O4", "space_group": "Fd-3m", "property": "surface energy and band edges", "of": {"face": "(3 1 1)", "terminations": ["3 O, with O at 0.26 Å beneath it as cut", "Cr, with 3 O at 0.55 Å beneath it as cut"]}, "method": {"name": "r²SCAN+U (U = 1.7 eV on Mn and 1 eV on Cr) on a slab", "program": "dft"}, "notes": ["Those differ slightly, which adds to the error of any difference between the runs, and can by itself fail a check.", "The cut breaks 15.2 Cr–O (2.00 Å) and 3.4 Mn–O (2.04 Å) bonds per nm², for the two new faces together.", "The slab's two sides differ, so its energy and stress are their means, and any pair of numbers is in the order of the terminations.", "With a U, the d or f electrons at a face may have several states, and no other was sought.", "The slab is bare and stoichiometric. A learned potential (PET-OMat) chose its cut.", "The remaining notes are on the crystal's structure and ground state.", "In our tests on oxides, the gap in r²SCAN with a U missed measured ones by 0.5 eV on average, and was about as often too wide as too narrow.", "r²SCAN+U can choose the wrong magnetic order, or give one to a crystal that really has none."], "caution": "Some of these results are doubtful; see the notes after them.", "structure": {"origin_choice": 2, "cell": {"a": 8.45}, "sites": [["Mn", "8a", 0.125, 0.125, 0.125], ["Cr", "16d", 0.5, 0.5, 0.5], ["O", "32e", 0.2641, 0.2641, 0.2641]], "relaxed_in": "r²SCAN+U (U = 1.7 eV on Mn and 1 eV on Cr)", "starting_structure": "a measured one from the Crystallography Open Database", "slab": {"atoms": 98, "thickness_A": 17.8, "surface_cell": {"a": 5.98, "b": 10.35, "gamma": 106.8}}}, "values": {"mean_surface_energy_J_per_m2": null, "ionisation_energy_eV": null, "electron_affinity_eV": null}, "ground_state": {"method": "r²SCAN+U", "program": "dft", "energy_above_hull_meV_per_atom": 0, "magnetic_order": "ferrimagnetic"}, "notes_on_the_results": {"notes": ["As cut, the slab has an electric field inside, from a polar cut or from charge that passes between its sides, and it wasn't relaxed. Another termination of this face needn't have one. Such a field tilts a slab's levels, and makes its energy depend on its thickness. So its figures are unreliable, and none is given as a value.", "The remaining notes are on the crystal's structure and ground state.", "The lowest calculated mixture of competing phases rests on the fitted energy of Cr, with which that metal's compounds are usually off by 0.1 eV for each of its atoms, and seldom by over 0.3. Alloys and other metal-rich compounds of Cr are left out in r²SCAN+U, and one of them might lower the mixture."], "on_the_method": {"known_error": "None applies, since it gives no value."}}, "run_times": {"this_property": ["The learned potential PET-OMat, first guess at the structure, which DFT may not use (14 atoms): 8 s on 4 vCPUs (Intel Xeon).", "The learned potential PET-OMat, screening and relaxations of candidate slabs, 4 runs (at most 96 atoms): from 48 s (1 face) to 5.7 min (7 faces) on 16 vCPUs, summing to 11 min.", "r²SCAN+U relaxation in a fixed cell (84 atoms, 4 k-points, spin-polarised, cell with vacuum, 5 steps): 7 s on one H100 GPU.", "r²SCAN+U relaxation in a fixed cell, 3 runs (spin-polarised, cell with vacuum): from 2.5 min (84 atoms, 6 k-points, 8 steps) to 4.8 min (140 atoms, 12 k-points, 3 steps) on 16 vCPUs (AMD EPYC), summing to 10 min.", "r²SCAN+U single point, 14 runs (spin-polarised): from 36 s (28 atoms, 105 k-points) to 8.6 min (84 atoms, 70 k-points, cell with vacuum) on 16 vCPUs (AMD EPYC), summing to 37 min.", "r²SCAN+U single point, 4 runs (spin-polarised): from 14 s (14 atoms, 80 k-points) to 21 s (14 atoms, 108 k-points) on 4 vCPUs, summing to 70 s.", "r²SCAN+U single point, 2 runs (98 atoms, 60 k-points, spin-polarised, cell with vacuum): 11 min each on 32 vCPUs (AMD EPYC).", "r²SCAN+U single point with band energies, 2 runs (140 atoms, spin-polarised, cell with vacuum): 5.8 min (15 k-points, bands at 18 k-points) and 12 min (9 k-points, bands at 16 k-points) on 16 vCPUs (AMD EPYC).", "r²SCAN+U single point with band energies (14 atoms, 4×4×4 k-mesh, bands at 1 k-point, spin-polarised): 9 s on 4 vCPUs (AMD EPYC).", "HSE06 single point (14 atoms, 4×4×4 k-mesh, spin-polarised): 18 s on 16 vCPUs (AMD EPYC).", "HSE06 single point, 2 runs (84 atoms, spin-polarised, cell with vacuum): 82 min (4 k-points) and 1.9 h (6 k-points) on 32 vCPUs (AMD EPYC).", "r²SCAN+U single point, 2 runs (70 atoms, spin-polarised, cell with vacuum): 3.7 min (16 k-points) and 24 min (100 k-points) on 16 vCPUs (AMD EPYC).", "Together these used 145 vCPU-hours and 7 s of an H100.", "These runs were for 6 cuts of its faces together."]}}